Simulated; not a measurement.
{"formula": "CaLa2Ru", "space_group": "C2/m", "property": "optical response and colour of a metal", "method": {"name": "r²SCAN", "program": "dft", "known_error": "In our tests on 21 metals, its reflectance near 633 nm missed the measured one by 4 percentage points in the median, but by 19 to 28 in copper, TiN and AuAl₂, and in an earlier test by 38 in VN."}, "notes": ["The spectrum is that of independent particles, without local fields or spin–orbit coupling. The free electrons' damping isn't calculated, but taken as 0.1 eV. The transitions between bands are smeared by 0.1 eV, and their lifetimes, which would smooth peaks and dips, are left out.", "A reflectance is a flat surface's at normal incidence, and the colour is that of its mirror reflection in daylight. They and ε are means over polarisations. The film is free-standing and has that mean ε, and the sunlight is AM1.5G. The sphere is far smaller than the wavelength, and a value for a range is a mean over photon energy. The dip is the lowest clear local minimum from 390 to 750 nm, and its place is only rough.", "r²SCAN misplaces the f levels of La, so the transitions from or to them are unreliable.", "The lowest plasmon is taken as the first energy at which ε₁ rises through zero with an ε₂ under 2, or under 5 if that zero is sharp. The strongest peak of energy loss can lie far higher. Over 8 eV ε₁ often grazes zero, so the plasmon can be many eV wide, and another zero could have counted. Its energy hasn't been tested against measurement."], "structure": {"cell": {"a": 12.965, "b": 3.978, "c": 10.011, "beta": 90.2}, "sites": [["Ca", "4i", 0.1462, 0, 0.4295], ["La", "4i", 0.1473, 0, 0.0832], ["La", "4i", 0.4056, 0, 0.2474], ["Ru", "4i", 0.2296, 0, 0.7834]], "relaxed_in": "r²SCAN", "starting_structure": "a calculated one from the Alexandria database"}, "values": {"unscreened_plasma_energy_of_free_electrons_eV": 1.82, "least_unscreened_plasma_energy_over_polarisations_eV": 1.66, "polarisation_of_plasmon_and_onset": "in the direction in which the crystal conducts best", "lowest_plasmon_eV": 10.05, "interband_onset_eV": null, "reflectance_percent": {"450 nm": 52, "550 nm": 52, "633 nm": 52, "650 nm": 52}, "permittivity_at_633_nm": {"ε1": 0.33, "ε2": 19}, "dip_in_reflectance": {"wavelength_nm": 400, "reflectance_percent": 48}, "interband_ε2": {"0.5 eV": 67, "0.75 eV": 48, "1 eV": 34, "1.25 eV": 26, "1.5 eV": 21, "2 eV": 19, "3 eV": 11, "5 eV": 5.2}, "colour_CIELAB": {"L*": 77, "a*": 0, "b*": 0, "C*": 0}, "sunlight_absorbed_by_an_opaque_piece_percent": 44, "daylight_through_a_10_nm_film_percent": 25, "width_of_hyperbolic_range_eV": 0.0, "absorption_of_a_small_sphere_in_water_um2_per_um3": {"400 to 700 nm": 17, "700 to 1350 nm": 6.2}, "mean_interband_ε2_from_800_to_2500_nm": 37}, "ground_state": {"method": "r²SCAN", "program": "dft", "energy_above_hull_meV_per_atom": 34, "magnetic_order": "none"}, "notes_on_the_results": {"notes": ["The free electrons' plasma energy is 1.82 eV (1.9 at 18° from c, 1.9 along b and 1.7 at 18° from a). The plasmon is given for light polarised in the direction in which the crystal conducts best. That polarisation's ε₁ first rises through zero at 0.39 eV, but with an ε₂ of 77 that is too damped to count as a plasmon. The lowest zero that is sharp, or has little loss, is the plasmon at 10.05 eV.", "For light polarised in the direction in which the crystal conducts best, the ε₂ of the transitions between bands is already over 1 at 0.3 eV, the lowest energy that is looked at, so no onset is given. A clear window, in which it stays under 1 just above the plasmon, is looked for only where the plasmon lies under 5 eV.", "At 633 nm, by axis, ε is −1.1 + 26i along b, −0.89 + 14i at 36° from c and 3.0 + 17i at 36° from a. Depending on the polarisation, the reflectance runs from 47 to 58%, a contrast of 11 points.", "The absorption of a small sphere of it in water has no strong, clear peak between 0.5 and 5 eV, but rises to 101 μm² per μm³ by 5 eV. The sphere's plasmon needs ε₁ near −3.5 and a small ε₂.", "From 1.31 eV to 2.46 eV, ε₁ is negative for one polarisation and positive for another, and that is the widest of several such stretches. But to count as hyperbolic it has to be larger in size than ε₂ in both, and no such range is 0.05 eV wide. Within that stretch it comes nearest at 2.19 eV, where ε is −4.1 + 21i along b and 3.3 + 17i at 39° from c."]}, "run_times": {"this_property": ["r²SCAN single point with independent-particle optics (8 atoms, 288 k-points, 144-point k-mesh for the optics, 187 bands, k·p interpolation between the k-points): 2.8 min on 4 vCPUs (AMD EPYC)."]}}